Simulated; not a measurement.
{"material": "amorphous SiO₂/largely crystalline HfO₂ with an oxide layer of 75% Gd and 25% Th", "family": "dipole layers between amorphous silica and largely crystalline hafnia", "design": {"dopant": "Gd", "codopant": "Th", "share": 25}, "added_cations_1e14_per_cm2": {"Gd": 5.44, "Th": 1.81}, "method": "Learned potentials made this structure. NEP89 quenched the two films, and PET-MAD relaxed them, and then, with every mass set to 25 u, melted the middle of the stack at 5000 K, held it at 3200 K for 4.5 ps, cooled it to 1400 K in 9 ps and then to 100 K, and relaxed it. r²SCAN in VASP at 420 eV (PAW, Γ point, dipole correction) then relaxed it for up to 12 steps, towards 0.12 eV/Å. Atoms tagged 0 stayed where the potentials put them, and those tagged 2 moved as one body. A threshold shift is the vacuum step of a blank, which is the same stack with a layer of HfO₂, less this stack's. The learned potential is poor for open 4f shells, so it melted Y in place of Gd, and only the DFT relaxation tells the two apart. There Gd is trivalent, with its 4f electrons held in the core, so their levels are left out of the gap. Our DFT code has no PAW file of Eu, Gd or Yb with 4f in the core, so VASP calculated these cells. The undoped ones are our DFT code's.", "check_against_measurements": "This method missed its check: for six elements, differences between mean shifts were 0.32 V off, where 0.25 was allowed and predicting no change gives 0.44. That supports a large change's direction, and not its size. The other quantities are unchecked. Measured with Gd alone, in other stacks: about −0.35 V from a cap of unknown dose, though +0.11 V without the gate's silicon overlayer (Caraveo-Frescas et al., Applied Physics Letters, 2012). No measured shift was compared for Th.", "limits": "There is no silicon channel, gate metal or fixed charge, and the layer was put at the interface by hand. The potentials have no explicit long-range electrostatics. PET-MAD's energies favour large dipoles more than r²SCAN's do, so it probably exaggerates differences between layers. The slab's free faces can set its gap. The melt's height is fixed by an assumed volume for each oxide, which the added thickness mostly repeats.", "note": "This is one small glass. Its step scatters from glass to glass by 0.6 to 1.2 V, depending on the layer, so only the mean of many is a prediction. A state's shares are of its weight inside VASP's PAW spheres, and another division would give other shares.", "zero_of_the_shifts": "The blank only adds HfO₂ to HfO₂, which should shift nothing, yet its vacuum step lies 0.26 ± 0.05 V from that of the stack with no layer, for an unknown cause. So the zero of these shifts is unsure by about that much, and those from the blank were mostly more negative than the measured ones.", "threshold_shift_of_all_cells_V": {"mean": -0.355, "standard_error": 0.073, "cells": 128, "mean_from_the_stack_with_no_layer": -0.09}, "r2SCAN": {"vacuum_step_hafnia_less_silica_eV": -1.538, "slab_gap_eV": 4.043, "highest_filled_state_shares": {"O": 0.88, "Si": 0.0, "Hf": 0.03, "Th": 0.04, "Gd": 0.05}, "lowest_empty_state_shares": {"O": 0.5, "Si": 0.23, "Hf": 0.08, "Th": 0.02, "Gd": 0.17}, "threshold_shift_V": -0.021, "largest_force_left_eV_per_angstrom": 0.174, "dopants": {"Gd": {"effective_coordination_number": 4.97, "oxygen_bond_angstrom": 2.268, "share_of_its_oxygens_on_Si": 0.54, "share_of_its_oxygens_on_Hf": 0.38}, "Th": {"effective_coordination_number": 5.78, "oxygen_bond_angstrom": 2.355, "share_of_its_oxygens_on_Si": 0.15, "share_of_its_oxygens_on_Hf": 0.69}}, "Si_O_Si_bridges": 40, "oxygens_on_one_Si": 15, "O_O_bonds": 0}, "structure_from_the_learned_potentials": {"cell_angstrom": [10.5, 10.5, 29.0], "elements": "O O Si O O O O Si Si O O Si O O O Si O O Si Si Si O O Si O O O Si O O Si Si O O O O O Si Si O O O Si Si O O Si O O Si O O O O O O O O O Si O Si Si O O O O Si Si O O Si O Hf O Hf O Hf Hf O O Hf Hf O O O O Hf O O O O O O O Hf O Hf O Hf O Hf O O Hf O O Hf O O O Hf O Hf O O O O O Hf O O O Hf O O O O Hf Hf O Hf Hf Hf O O O Hf O O O O O Hf O O O O O Th Gd Th Gd Gd O O Gd Gd O O Gd O O O O", "tags": "011101000101001110010010000011001100010010101110111010100001101011110111112211121121222211222112111112122111222222221111121112121221121222211222111111111111111111111", "positions_angstrom": [[2.293, 9.936, 7.044], [8.825, 1.667, 12.169], [4.623, 0.158, 13.458], [2.912, 5.26, 10.845], [10.026, 10.475, 7.249], [8.223, 7.444, 18.113], [7.614, 9.796, 5.94], [3.198, 8.731, 6.449], [0.568, 2.601, 8.517], [2.171, 4.997, 13.474], [9.346, 1.275, 5.152], [4.492, 1.85, 11.161], [1.461, 1.271, 8.524], [9.196, 4.045, 5.283], [6.442, 4.728, 16.401], [6.772, 5.91, 9.515], [8.016, 6.565, 10.135], [6.15, 9.936, 8.095], [1.002, 10.329, 7.943], [6.067, 1.192, 15.826], [3.392, 6.002, 7.325], [3.493, 7.612, 7.602], [10.077, 7.329, 15.733], [0.441, 7.893, 5.649], [5.853, 1.203, 6.134], [0.282, 7.858, 7.29], [1.754, 5.787, 7.392], [6.083, 5.442, 6.591], [3.27, 7.196, 12.627], [4.913, 0.56, 10.292], [0.398, 6.431, 8.101], [9.341, 2.633, 6.072], [5.92, 4.957, 10.433], [7.466, 4.528, 12.674], [2.081, 8.043, 5.377], [0.166, 2.857, 6.975], [4.703, 9.292, 5.967], [2.986, 4.183, 9.615], [6.062, 10.117, 6.479], [10.09, 9.16, 5.068], [8.293, 2.264, 18.037], [6.029, 2.026, 8.595], [3.25, 5.583, 12.417], [9.2, 10.286, 5.844], [0.85, 9.525, 9.347], [1.511, 3.789, 9.102], [0.664, 9.88, 10.923], [9.614, 5.577, 7.505], [10.262, 3.68, 11.973], [6.037, 4.302, 11.996], [9.828, 2.541, 9.604], [6.267, 6.156, 8.034], [3.482, 9.546, 13.812], [4.55, 5.86, 6.124], [1.997, 9.3, 11.667], [10.116, 6.56, 5.137], [7.469, 5.895, 5.818], [5.995, 3.833, 6.595], [8.076, 2.392, 7.052], [6.225, 0.531, 9.312], [1.228, 8.262, 14.016], [9.087, 5.544, 5.928], [10.036, 2.228, 11.216], [3.85, 4.76, 8.295], [9.865, 9.17, 11.52], [4.763, 5.006, 12.752], [9.667, 4.57, 15.403], [2.475, 8.558, 13.0], [6.465, 2.39, 7.077], [7.503, 0.198, 10.165], [0.376, 6.438, 9.678], [10.095, 8.049, 14.239], [6.308, 1.979, 19.662], [8.024, 0.838, 19.768], [4.603, 0.573, 21.923], [8.095, 1.835, 23.502], [1.051, 2.286, 18.393], [1.138, 6.134, 19.799], [4.946, 6.092, 16.51], [6.341, 2.986, 23.931], [7.437, 1.751, 15.058], [6.468, 8.757, 17.813], [9.842, 4.42, 22.399], [4.522, 4.778, 18.159], [4.603, 5.823, 21.917], [9.848, 0.544, 23.876], [1.092, 0.578, 21.918], [4.597, 7.082, 23.499], [10.428, 1.694, 15.087], [9.876, 4.659, 20.293], [9.851, 8.236, 23.929], [8.099, 8.551, 22.116], [4.6, 8.55, 22.11], [6.482, 9.986, 20.272], [2.482, 3.514, 16.265], [4.596, 1.835, 23.502], [0.648, 10.072, 18.204], [4.629, 6.15, 19.807], [9.841, 9.936, 20.326], [9.877, 3.414, 18.729], [3.604, 2.849, 10.274], [1.093, 1.836, 23.5], [9.809, 7.186, 20.196], [1.092, 3.302, 22.109], [1.095, 7.086, 23.496], [4.809, 9.899, 18.248], [3.078, 6.635, 16.039], [2.705, 3.581, 18.323], [6.352, 0.545, 23.873], [4.595, 3.297, 22.107], [2.845, 5.793, 23.861], [9.848, 9.672, 22.402], [8.091, 5.828, 21.918], [2.844, 4.416, 22.396], [8.093, 3.301, 22.111], [1.087, 5.826, 21.916], [9.765, 1.945, 20.128], [2.745, 4.66, 20.177], [8.292, 9.983, 18.189], [9.814, 8.61, 18.772], [6.354, 7.246, 19.89], [2.846, 8.233, 23.927], [2.768, 10.1, 20.133], [6.55, 3.51, 18.187], [2.891, 7.199, 19.844], [6.346, 5.793, 23.875], [0.963, 4.835, 18.155], [6.346, 8.235, 23.932], [4.717, 0.633, 19.813], [6.351, 9.668, 22.404], [8.103, 0.578, 21.92], [1.011, 0.756, 19.776], [8.017, 6.128, 19.848], [6.344, 4.42, 22.401], [6.418, 7.446, 16.178], [9.843, 2.987, 23.929], [2.846, 0.544, 23.869], [8.097, 7.083, 23.503], [2.844, 2.984, 23.927], [0.888, 7.466, 18.202], [3.443, 2.049, 19.284], [1.098, 8.552, 22.105], [9.842, 5.794, 23.871], [2.849, 9.668, 22.402], [6.632, 10.228, 16.318], [4.75, 1.056, 14.85], [5.759, 2.726, 11.731], [8.299, 4.82, 18.236], [6.391, 4.67, 20.101], [1.244, 5.448, 15.481], [8.04, 10.142, 12.133], [2.741, 8.83, 17.813], [8.862, 3.121, 13.884], [8.259, 6.069, 16.291], [3.789, 1.246, 12.511], [5.604, 2.163, 17.023], [9.724, 5.834, 11.363], [2.123, 1.546, 15.246], [9.188, 9.399, 14.358], [6.016, 10.12, 12.975], [8.953, 0.389, 16.002], [9.636, 6.87, 13.232], [4.759, 7.367, 18.025], [2.51, 10.408, 16.409], [0.653, 1.021, 11.252]]}, "structure_after_r2SCAN": {"cell_angstrom": [10.5, 10.5, 29.0], "elements": "O O Si O O O O Si Si O O Si O O O Si O O Si Si Si O O Si O O O Si O O Si Si O O O O O Si Si O O O Si Si O O Si O O Si O O O O O O O O O Si O Si Si O O O O Si Si O O Si O Hf O Hf O Hf Hf O O Hf Hf O O O O Hf O O O O O O O Hf O Hf O Hf O Hf O O Hf O O Hf O O O Hf O Hf O O O O O Hf O O O Hf O O O O Hf Hf O Hf Hf Hf O O O Hf O O O O O Hf O O O O O Th Gd Th Gd Gd O O Gd Gd O O Gd O O O O", "tags": "011101000101001110010010000011001100010010101110111010100001101011110111112211121121222211222112111112122111222222221111121112121221121222211222111111111111111111111", "positions_angstrom": [[2.293, 9.936, 7.044], [8.789, 1.698, 12.067], [4.655, 0.038, 13.289], [2.985, 5.249, 10.78], [10.026, 10.475, 7.249], [8.288, 7.41, 17.679], [7.614, 9.796, 5.94], [3.198, 8.731, 6.449], [0.568, 2.601, 8.517], [2.198, 5.039, 13.362], [9.346, 1.275, 5.152], [4.502, 1.832, 11.119], [1.461, 1.271, 8.524], [9.196, 4.045, 5.283], [6.582, 4.768, 15.984], [6.76, 5.95, 9.518], [7.948, 6.666, 10.181], [6.15, 9.936, 8.095], [1.002, 10.329, 7.943], [6.278, 1.178, 15.495], [3.392, 6.002, 7.325], [3.493, 7.612, 7.602], [10.12, 7.708, 15.745], [0.441, 7.893, 5.649], [5.853, 1.203, 6.134], [0.282, 7.858, 7.29], [1.754, 5.787, 7.392], [6.083, 5.442, 6.591], [3.383, 7.195, 12.461], [4.952, 0.545, 10.27], [0.398, 6.431, 8.101], [9.341, 2.633, 6.072], [5.97, 4.89, 10.371], [7.537, 4.586, 12.556], [2.081, 8.043, 5.377], [0.166, 2.857, 6.975], [4.703, 9.292, 5.967], [2.996, 4.154, 9.584], [6.062, 10.117, 6.479], [10.09, 9.16, 5.068], [8.522, 2.239, 17.556], [6.029, 2.026, 8.595], [3.315, 5.577, 12.334], [9.2, 10.286, 5.844], [0.859, 9.481, 9.306], [1.508, 3.78, 9.106], [0.649, 9.794, 10.874], [9.614, 5.577, 7.505], [10.304, 3.669, 11.84], [6.088, 4.288, 11.941], [9.793, 2.508, 9.531], [6.267, 6.156, 8.034], [3.506, 9.467, 13.738], [4.55, 5.86, 6.124], [2.029, 9.301, 11.596], [10.116, 6.56, 5.137], [7.469, 5.895, 5.818], [5.995, 3.833, 6.595], [8.076, 2.392, 7.052], [6.262, 0.535, 9.293], [1.251, 8.075, 13.808], [9.087, 5.544, 5.928], [10.013, 2.204, 11.127], [3.85, 4.76, 8.295], [9.9, 8.964, 11.456], [4.825, 5.01, 12.716], [9.919, 4.681, 15.233], [2.535, 8.497, 12.873], [6.465, 2.39, 7.077], [7.577, 0.223, 10.097], [0.35, 6.436, 9.681], [10.124, 8.18, 14.156], [6.558, 1.971, 19.213], [8.204, 0.812, 19.332], [4.783, 0.58, 21.442], [8.275, 1.842, 23.021], [1.306, 2.327, 18.069], [1.359, 6.184, 19.368], [5.082, 6.138, 16.089], [6.521, 2.993, 23.45], [7.625, 1.724, 14.722], [6.623, 8.768, 17.387], [10.021, 4.427, 21.919], [4.705, 4.844, 17.746], [4.783, 5.83, 21.437], [10.028, 0.551, 23.396], [1.272, 0.585, 21.438], [4.777, 7.089, 23.019], [10.646, 1.857, 14.846], [10.049, 4.64, 19.843], [10.031, 8.242, 23.448], [8.279, 8.558, 21.635], [4.78, 8.556, 21.63], [6.645, 9.988, 19.827], [2.747, 3.699, 15.924], [4.776, 1.842, 23.022], [0.678, 10.119, 17.627], [4.822, 6.2, 19.372], [10.05, 9.85, 19.829], [10.072, 3.428, 18.282], [3.61, 2.814, 10.231], [1.273, 1.842, 23.02], [9.995, 7.158, 19.637], [1.272, 3.309, 21.629], [1.274, 7.093, 23.015], [4.991, 9.93, 17.799], [3.269, 6.87, 15.678], [2.938, 3.616, 17.963], [6.532, 0.551, 23.393], [4.775, 3.304, 21.627], [3.025, 5.8, 23.381], [10.028, 9.679, 21.922], [8.271, 5.835, 21.438], [3.024, 4.423, 21.916], [8.273, 3.308, 21.631], [1.267, 5.833, 21.435], [9.927, 1.922, 19.65], [2.926, 4.697, 19.752], [8.431, 9.931, 17.82], [9.982, 8.528, 18.169], [6.537, 7.232, 19.54], [3.025, 8.24, 23.447], [2.919, 10.183, 19.592], [6.738, 3.543, 17.771], [3.096, 7.238, 19.434], [6.526, 5.8, 23.394], [1.157, 4.873, 17.756], [6.525, 8.241, 23.452], [4.928, 0.668, 19.356], [6.531, 9.675, 21.924], [8.283, 0.584, 21.44], [1.101, 0.695, 19.291], [8.187, 6.116, 19.385], [6.524, 4.426, 21.921], [6.483, 7.515, 15.697], [10.023, 2.994, 23.448], [3.025, 0.55, 23.389], [8.277, 7.09, 23.023], [3.024, 2.991, 23.446], [1.192, 7.486, 17.758], [3.838, 2.184, 18.851], [1.278, 8.559, 21.625], [10.022, 5.801, 23.391], [3.028, 9.675, 21.922], [6.841, 10.218, 15.956], [4.936, 1.013, 14.58], [5.745, 2.71, 11.748], [8.472, 4.795, 17.798], [6.569, 4.662, 19.653], [1.4, 5.644, 15.419], [8.078, 10.127, 12.086], [2.954, 8.932, 17.313], [9.052, 3.168, 13.77], [8.335, 6.168, 15.738], [3.751, 1.174, 12.429], [5.82, 2.183, 16.658], [9.669, 5.933, 11.406], [2.356, 1.771, 14.83], [9.395, 9.616, 14.111], [5.972, 9.919, 12.707], [9.242, 0.504, 15.87], [9.392, 6.927, 13.42], [4.97, 7.401, 17.624], [2.71, 10.695, 16.128], [0.562, 0.929, 11.194]]}, "run_times": ["melt and quench of 2 cells with the learned potential PET-MAD, 64 runs (165 atoms): 2,091 to 6,829 s each on 4 vCPUs (AMD EPYC, Intel Xeon).", "r²SCAN relaxation in VASP, 128 runs (165 atoms): 1,042 to 4,880 s each on 16 vCPUs (AMD EPYC, Intel Xeon).", "HSE06 single point in VASP, 4 runs (165 atoms): 1,781 to 2,546 s each on 16 vCPUs (AMD EPYC)."]}